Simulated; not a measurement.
{"formula": "SrPd2Sn4", "space_group": "Pnma", "property": "electric field gradients and quadrupole couplings", "method": {"name": "r²SCAN", "program": "our DFT code", "known_error": "In our tests on 74 crystals, 83 quadrupole couplings of various elements lay typically 10% from the measured ones, and within 25% four times in five, though small ones can be far off."}, "notes": ["The gradients are for atoms at rest. Vzz is the tensor's principal value of largest size. A coupling is the size of eQVzz/h, for the isotope's tabulated quadrupole moment Q (Stone, IAEA, INDC(NDS)-0833, 2021). A site's number counts its element's sites in the structure's order.", "Spin–orbit coupling is left out, which can move the gradients at and beside Sn. In our tests it moved some heavy elements' by next to nothing, and Bi's in Bi₂Se₃ by over half."], "caution": "Some of these results are doubtful; see the notes after them.", "structure": {"cell": {"a": 18.909, "b": 4.618, "c": 7.442}, "sites": [["Sr", "4c", 0.1431, 0.25, 0.0192], ["Pd", "4c", 0.2122, 0.25, 0.5372], ["Pd", "4c", 0.4663, 0.25, 0.746], ["Sn", "4c", 0.065, 0.25, 0.4789], ["Sn", "4c", 0.3053, 0.25, 0.2353], ["Sn", "4c", 0.3186, 0.25, 0.8265], ["Sn", "4c", 0.4678, 0.25, 0.3658]], "relaxed_in": "r²SCAN", "starting_structure": "a calculated one from the Alexandria database"}, "values": {"sites": {"Sr": {"Vzz_1e21_V_per_m2": 2.31, "asymmetry": 0.48, "isotope": "87Sr", "quadrupole_coupling_size_MHz": 17.0, "highest_NQR_line_MHz": 2.78}, "Pd1": {"Vzz_1e21_V_per_m2": 1.76, "asymmetry": 0.84, "Vzz_axis": "towards a neighbouring Sn", "isotope": "105Pd", "quadrupole_coupling_size_MHz": 28.1, "highest_NQR_line_MHz": 7.63}, "Pd2": {"Vzz_1e21_V_per_m2": 0.74, "asymmetry": 0.61, "Vzz_axis": "at 82° to its shortest bond (to Sn)", "isotope": "105Pd", "quadrupole_coupling_size_MHz": 11.9, "highest_NQR_line_MHz": 3.35}, "Sn1": {"Vzz_1e21_V_per_m2": -6.04, "asymmetry": 0.61}, "Sn2": {"Vzz_1e21_V_per_m2": 13.4, "asymmetry": 0.25}, "Sn3": {"Vzz_1e21_V_per_m2": 7.68, "asymmetry": 0.85}, "Sn4": {"Vzz_1e21_V_per_m2": 12.2, "asymmetry": 0.06}}}, "ground_state": {"method": "r²SCAN", "program": "our DFT code", "energy_above_hull_meV_per_atom": 25, "magnetic_order": "none"}, "notes_on_the_results": {"notes": ["At Pd2, a coarser mesh of k-points changes the gradient by 17%.", "By Löwdin's projections, Pd1's d orbitals hold 9.33 electrons, and dxy + dx²−y² − (dxz + dyz)/2 − dz² is −0.02, with z along the axis of Vzz; Pd2's d orbitals hold 9.33 electrons, and dxy + dx²−y² − (dxz + dyz)/2 − dz² is +0.01, with z along the axis of Vzz. These counts move charge from anions to cations, so they compare only between sites with like neighbours, and to about 0.03 electron. A positive imbalance makes Vzz more positive, but uneven p orbitals, which aren't counted, often outweigh it.", "The gradient at Pd1 and Pd2 is what is left of large parts that cancel. In our repeats of gradients over 0.3 × 10²¹ V/m² that passed our other checks, our DFT code's and VASP's sizes differed by over a quarter at 3 of 36 sites of Pd and 12 of 55 of Pt.", "At Sr, Sn1, Sn2, Sn3 and Sn4, a coarser mesh of k-points may change the gradient by up to a quarter, or by 0.04 × 10²¹ V/m² where it is small.", "Where the asymmetry is near 1, Vzz's sign and axis say little."]}, "run_times": {"this_property": ["Our DFT code, r²SCAN single point with electric field gradients, 2 runs (28 atoms): 31 s (100 k-points) and 54 s (160 k-points) on 16 vCPUs (Intel Xeon).", "Our DFT code, r²SCAN single point (28 atoms, 140 k-points): 1.7 min on 16 vCPUs (Intel Xeon).", "Together these used 50 vCPU-minutes."]}}